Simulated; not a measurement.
{"formula": "BaMg2Sn2O7", "space_group": "I4/mmm", "property": "orbital make-up of the electronic states", "method": {"name": "r²SCAN, with Löwdin's projections of the states", "program": "our DFT code", "known_error": "In our tests on 61 crystals, our DFT code and VASP agreed within 0.05 eV on a centre and 1 point on a share nine times in ten, but another choice of orbitals often changes a share by 10 to 60% of itself, and typically moves a centre by 0.1 eV, or by 0.3 for an early metal's d and 0.7 for a metal's p."}, "notes": ["Our DFT code projects the states on free atoms' orbitals, made orthogonal by Löwdin's method, and our own script averages over energy, so counts and shares are approximate.", "A shell's centre is the mean energy of the middle 80% of its filled states, over all its element's atoms, and its marks are the means around their 10% and 90% points. Its count includes its share of the bonds, so a formally empty shell has one too.", "What a shell has below the lowest energy that is counted, as in the 2s bands of N, O and F, is left out, so its count can be short.", "Energies are from the valence-band top, and states are counted down to −12 eV, or −17 for Ba 5p and Sn 5s. A shell may have gaps between its marks, so its centre is a mean and needn't be a level. Weight in a distant band can pull a mark far out, and the centre too.", "The shares of the highest filled and the lowest empty state are means over any states that are degenerate with them. Those within 0.3 eV can differ, since a flatter band nearby can outweigh that state.", "The rest of the states lies in shells that aren't named, such as most elements' outer s, or in no orbital, as between the atoms. Most metals' empty p shells aren't projected on, so their neighbours' counts and shares take in part of that weight.", "The empty d shell of Ba is projected on for the shares, and not for the counts.", "The d shell of Ba is wide enough to take in part of the neighbours' states, so its weight in the filled states can be too high.", "These states are calculated without spin–orbit coupling, which would split Ba 5p and Sn 5p.", "The remaining notes are on the crystal's structure and ground state.", "The gap of an oxide of Zn, Cd, In or tetravalent Sn in r²SCAN is often half the real one."], "values": {"filled_shells": {"Ba 5p": {"electrons_per_atom": 5.9, "centre_eV": -10.85, "lower_mark_eV": -11.1, "upper_mark_eV": -10.0}, "Sn 5s": {"electrons_per_atom": 0.6, "centre_eV": -6.88, "lower_mark_eV": -8.3, "upper_mark_eV": -4.5}, "Sn 5p": {"electrons_per_atom": 0.9, "centre_eV": -4.19, "lower_mark_eV": -6.5, "upper_mark_eV": -2.2}, "O 2p": {"electrons_per_atom": 5.2, "centre_eV": -2.33, "lower_mark_eV": -5.1, "upper_mark_eV": -0.9}}, "shares_within_0.3_eV_of_the_valence_band_top_percent": {"O 2p": 98, "Ba 5d": 1, "the rest": 1}, "shares_within_0.3_eV_of_the_conduction_band_bottom_percent": {"Sn 5s": 47, "O 2p": 17, "Sn 5p": 1, "the rest": 35}, "shares_of_the_highest_filled_state_percent": {"O 2p": 99, "the rest": 1}, "shares_of_the_lowest_empty_state_percent": {"Sn 5s": 47, "O 2p": 13, "Sn 5p": 1, "the rest": 39}}, "structure": {"cell": {"a": 4.144, "c": 17.229}, "sites": [["Ba", "2a", 0, 0, 0], ["Mg", "4d", 0, 0.5, 0.25], ["Sn", "4e", 0, 0, 0.3826], ["O", "2b", 0, 0, 0.5], ["O", "4e", 0, 0, 0.2639], ["O", "8g", 0, 0.5, 0.1228]], "relaxed_in": "r²SCAN", "starting_structure": "a calculated one from the Alexandria database"}, "ground_state": {"method": "r²SCAN", "program": "our DFT code", "energy_above_hull_meV_per_atom": 44, "magnetic_order": "none"}, "notes_on_the_results": {"notes": ["The highest energy at which Ba 5p holds most of the states is −10.67 eV, and the next band begins 1.95 eV above that."]}, "run_times": {"this_property": ["Our DFT code, r²SCAN single point with density of states, 2 runs (12 atoms, 6×6×6 k-mesh, 14×14×14 k-mesh for the density of states): 13 to 15 s each on 16 vCPUs (AMD EPYC).", "Of these, the runs added for the analysis of the shells (methods run: r²SCAN) used 4.0 vCPU-minutes.", "Of these, the runs added for the analysis of the band edges (methods run: r²SCAN) used 3.5 vCPU-minutes.", "A calculation may also rest on runs that weren't added for it."]}}